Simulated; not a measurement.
{"formula": "CuCd2InS4", "space_group": "I-42m", "property": "refractive index and optical absorption", "method": {"name": "r²SCAN by independent particles, moved to HSE06's gap, without excitons, local fields, phonons or spin–orbit coupling", "program": "dft", "known_error": "In our tests on 54 crystals with direct gaps over 1.2 eV, it missed the refractive index measured below the gap by 3% on average, while Abbe numbers were about a quarter too high, and absorption near the edge was often only half the measured."}, "notes": ["The onsets share the error of HSE06's gap. In our tests on 80 compounds of Cu or Ag, HSE06 missed the measured gap by 0.35 eV on average, and was usually too narrow.", "The remaining notes are on the crystal's structure and ground state.", "r²SCAN puts Cu's and Ag's filled d levels too high, so such a compound's gap is typically 0.6 to 1.1 eV too narrow, and can close."], "caution": "Some of these results are doubtful; see the notes after them.", "values": {"refractive_index_at_long_wavelengths": 2.49, "electronic_permittivity": 6.21, "refractive_index_at_589_nm": 2.64, "refractive_index_at_589_nm_by_polarisation": {"across c": 2.68, "along c": 2.57}, "birefringence_at_long_wavelengths": 0.043, "birefringence_at_589_nm": 0.11, "abbe_number": null, "onset_of_direct_absorption_at_1_per_μm_eV": 1.51, "onset_above_band_gap_eV": 0.05, "onset_of_direct_absorption_at_10_per_μm_eV": 2.86, "direct_absorption_at_589_nm_per_μm": 6.3, "efficiency_of_an_ideal_solar_cell_0.5_μm_thick_by_direct_absorption_percent": 30.8}, "structure": {"cell": {"a": 5.679, "c": 11.519}, "sites": [["Cu", "2a", 0, 0, 0], ["Cd", "4d", 0, 0.5, 0.25], ["In", "2b", 0, 0, 0.5], ["S", "8i", 0.2372, 0.2372, 0.1152]], "relaxed_in": "r²SCAN", "starting_structure": "a calculated one, made by putting other elements into a structure from the Materials Project or the Crystallography Open Database and relaxing it with the learned potential PET-OMat"}, "ground_state": {"method": "r²SCAN", "program": "dft", "energy_above_hull_meV_per_atom": 11, "magnetic_order": "none"}, "notes_on_the_results": {"notes": ["Every transition is moved up by 0.86 eV, which makes the least direct gap 1.46 eV, as in HSE06. That is also its band gap.", "The transition across r²SCAN's least direct gap, at Γ, is allowed: its Kane energy 2|p|²/m is 1.3 eV, as a mean over polarisations (0.00 across c and 3.9 along c). Another strong transition lies only 0.06 eV higher, and isn't counted.", "The polarisations' onsets lie close together: their spread, from where one reaches 1 per μm to where all do, is 0.06 eV.", "Up to 8 eV, the mean ε₂, smoothed, has peaks of 4.7 at 3.3 eV and 8.2 at 7.4 eV.", "Light of 589 nm lies above the direct gap, so the index there is the real part of a complex one, which we haven't tested and which can change fast with the wavelength. The mean index doesn't rise from 656 nm to 486, where it is 2.67 and 2.65, so it has no Abbe number.", "Sunlight (AM1.5G) offers 30.4 mA/cm² above the band gap of 1.46 eV, of which a film 500 nm thick on a mirror, with no reflection at its front, absorbs 28.8. With only the radiative loss of a perfect absorber with that gap, a film's efficiency would be 30.8%. That is as uncertain as the absorption near the edge.", "The shift exceeds the gap that it corrects, so the strength of the absorption near the edge is uncertain."]}, "run_times": {"this_property": ["HSE06 single point (8 atoms, 75 k-points): 37 s on 16 vCPUs (AMD EPYC).", "r²SCAN single point with independent-particle optics, 2 runs (8 atoms, 200 k-points): 13 s (1 k-point for the optics, 13 empty bands) and 2.6 min (35 empty bands) on 4 vCPUs (AMD EPYC).", "Together these used 21 vCPU-minutes."]}}